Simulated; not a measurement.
{"series": "the N vacancy in a stack of SiO₂ on Si₃N₄, by its depth at interface 2, Si₃N₄ under SiO₂", "what_changes": "its depth, and with it the local bonds and strain, and the potential of any built-in field, which in a glass is an accident of this small cell", "about": "These values are gathered from the members' own records, and the series may have further members that aren't given here. A pair of members is compared in the methods that have both. The methods disagree on it if two put it in opposite orders, each by more than any stated margin, and it's otherwise too close to tell if one is within that margin. Signs are counted likewise. A percentage is null where the mean size is within the margin. Agreement between methods doesn't show that they're right.", "quantities": [{"quantity": "the level +1/0, in eV over the valence edge of amorphous Si₃N₄", "methods_and_checks": ["Plane-wave PAW DFT, with waves that fade out about a cutoff of 510 eV and end at 561, the one k-point (¼, ¼, ¼) and 0.01 eV of Gaussian smearing. The meta-GGA r²SCAN and the screened hybrid HSE06 each relaxed all the atoms, at a fixed lattice. Each cell is a periodic stack of 200 to 350 atoms or so, and a charge's images are corrected for in a model of layered dielectrics. Each charge has the lowest form that a search found near that site with the charge kept at the defect. Where a level lies outside the stack's gap, one of its charges is only metastable, and may lie several eV over a form that gives its carrier to the bands. A layer's band edges are calculated apart, in the same functional on a k-mesh, and lined up by the potential at its inner atoms. They are the bulk material's, and lack a thin layer's confinement, though a monolayer's are those of the lone sheet. A crystal's have r²SCAN's shift from spin–orbit coupling, which nothing else has, and a glass's lie in the tails of its bands. Against 10 measured levels of dangling bonds at Si and SiC under SiO₂, HSE06 was 0.58 eV off on average (28% of the gap). That failed our check, as it did no better between like cases than predicting no change. On Si its +1/0 levels were on average 0.31 eV too low (28%), and its 0/−1 levels 0.13 eV too high (12%). On SiC those of a C adatom over a second-layer C, which may not be the measured centre, were 2.01 eV too high (62%). Against 46 measured levels of main-group defects in bulk crystals, placed in the middle of such stacks' channels, HSE06 gave a value for 43, and was 0.13 eV off on average (7% of the gap). That missed our marks, but beat predicting no change between like cases. Against 24 measured levels of transition metals placed likewise, HSE06 was 0.18 eV off on average (13% of the gap). That passed our check. Against 9 measured levels in insulators, which are less surely assigned, HSE06 gave a value for 7, and was 0.54 eV off on average (8% of the insulator's calculated gap), mostly too low. That missed our marks, but beat predicting no change between like cases. Against 36 measured valence offsets at insulators, HSE06 was 0.73 eV off on average (36% of their size), mostly too low. That missed our marks, but beat predicting no change between like cases. HSE06's isotropic hyperfine couplings were a median of 22% from 9 measured ones. That missed our marks, but beat predicting no change between like cases."], "members": [{"member": "0.3 Å into the amorphous Si₃N₄ from interface 2, Si₃N₄ under SiO₂ (at N20, which was bonded to three Si)", "note": "In HSE06 these two charges are never the lowest together.", "HSE06": 3.18, "HISS": 3.74, "TASK": 2.82, "r²SCAN": 2.48}, {"member": "1.1 Å into the amorphous Si₃N₄ from interface 2, Si₃N₄ under SiO₂ (at N46, which was bonded to three Si)", "note": "In HSE06's charge +1, 0 and −1 a neighbouring O has moved into the vacant site and left its own, which makes another defect.", "HSE06": 2.29, "HISS": 2.79, "TASK": 1.92, "r²SCAN": 1.63}, {"member": "2.4 Å into the amorphous Si₃N₄ from interface 2, Si₃N₄ under SiO₂ (at N51, which was bonded to three Si)", "note": "In charge 0 and −1 the atoms ended in different forms in HSE06 and r²SCAN, so part of their difference is one of structure.", "HSE06": 2.31, "HISS": 2.94, "TASK": 1.97, "r²SCAN": 1.62}, {"member": "3.6 Å into the amorphous Si₃N₄ from interface 2, Si₃N₄ under SiO₂ (at N14, which was bonded to three Si)", "note": "In a cell of twice the area, charge +1 relaxed to other bonds, which is part of its change there.", "HSE06": 1.62, "HISS": 1.95, "TASK": 1.15, "r²SCAN": 0.95}, {"member": "5.0 Å into the amorphous Si₃N₄ from interface 2, Si₃N₄ under SiO₂ (at N58, which was bonded to three Si)", "note": "In HSE06 these two charges are never the lowest together. A cell of twice the area moves HSE06's energy of charge −2 by +0.16 eV and −3 by +0.23 eV, so the values aren't converged to better than that.", "HSE06": 2.02, "HISS": 2.52, "TASK": 1.54, "r²SCAN": 1.24}, {"member": "6.2 Å into the amorphous Si₃N₄ from interface 2, Si₃N₄ under SiO₂ (at N40, which was bonded to three Si)", "note": "In r²SCAN charge +1 lies 0.36 eV lower, by its relaxation alone, once the defect has moved to a site nearby, which isn't counted here. In HSE06's charge +3 the stack has rebonded well beyond the defect, and an atom over 5 Å away has moved by over 1 Å. Its energy and levels include that rearrangement. A cell of twice the area moves HSE06's energy of charge +3 by +0.17 eV and −4 by +0.26 eV, so the values aren't converged to better than that.", "HSE06": 1.76, "HISS": 2.17, "TASK": 1.13, "r²SCAN": 1.04}], "agreement": {"margin": 0.05, "HISS against HSE06": {"on_each_member's_sign": {"agree": 6, "disagree": 0}, "on_each_pair's_order": {"agree": 14, "disagree": 0, "too_close_to_tell": 1}, "mean_difference": 0.488, "mean_absolute_difference_as_percent_of_the_mean_size": 22.2, "mean_absolute_difference_in_changes_between_members_as_percent_of_their_mean_size": 20.1}, "TASK against HSE06": {"on_each_member's_sign": {"agree": 6, "disagree": 0}, "on_each_pair's_order": {"agree": 13, "disagree": 0, "too_close_to_tell": 2}, "mean_difference": -0.442, "mean_absolute_difference_as_percent_of_the_mean_size": 20.1, "mean_absolute_difference_in_changes_between_members_as_percent_of_their_mean_size": 19.7}, "r²SCAN against HSE06": {"on_each_member's_sign": {"agree": 6, "disagree": 0}, "on_each_pair's_order": {"agree": 14, "disagree": 0, "too_close_to_tell": 1}, "mean_difference": -0.703, "mean_absolute_difference_as_percent_of_the_mean_size": 32.0, "mean_absolute_difference_in_changes_between_members_as_percent_of_their_mean_size": 7.8}}}, {"quantity": "the level +1/−1, in eV over the valence edge of amorphous Si₃N₄", "methods_and_checks": ["Plane-wave PAW DFT, with waves that fade out about a cutoff of 510 eV and end at 561, the one k-point (¼, ¼, ¼) and 0.01 eV of Gaussian smearing. The meta-GGA r²SCAN and the screened hybrid HSE06 each relaxed all the atoms, at a fixed lattice. Each cell is a periodic stack of 200 to 350 atoms or so, and a charge's images are corrected for in a model of layered dielectrics. Each charge has the lowest form that a search found near that site with the charge kept at the defect. Where a level lies outside the stack's gap, one of its charges is only metastable, and may lie several eV over a form that gives its carrier to the bands. A layer's band edges are calculated apart, in the same functional on a k-mesh, and lined up by the potential at its inner atoms. They are the bulk material's, and lack a thin layer's confinement, though a monolayer's are those of the lone sheet. A crystal's have r²SCAN's shift from spin–orbit coupling, which nothing else has, and a glass's lie in the tails of its bands. Against 10 measured levels of dangling bonds at Si and SiC under SiO₂, HSE06 was 0.58 eV off on average (28% of the gap). That failed our check, as it did no better between like cases than predicting no change. On Si its +1/0 levels were on average 0.31 eV too low (28%), and its 0/−1 levels 0.13 eV too high (12%). On SiC those of a C adatom over a second-layer C, which may not be the measured centre, were 2.01 eV too high (62%). Against 46 measured levels of main-group defects in bulk crystals, placed in the middle of such stacks' channels, HSE06 gave a value for 43, and was 0.13 eV off on average (7% of the gap). That missed our marks, but beat predicting no change between like cases. Against 24 measured levels of transition metals placed likewise, HSE06 was 0.18 eV off on average (13% of the gap). That passed our check. Against 9 measured levels in insulators, which are less surely assigned, HSE06 gave a value for 7, and was 0.54 eV off on average (8% of the insulator's calculated gap), mostly too low. That missed our marks, but beat predicting no change between like cases. Against 36 measured valence offsets at insulators, HSE06 was 0.73 eV off on average (36% of their size), mostly too low. That missed our marks, but beat predicting no change between like cases. HSE06's isotropic hyperfine couplings were a median of 22% from 9 measured ones. That missed our marks, but beat predicting no change between like cases."], "members": [{"member": "0.3 Å into the amorphous Si₃N₄ from interface 2, Si₃N₄ under SiO₂ (at N20, which was bonded to three Si)", "HSE06": 2.64, "HISS": 3.16, "TASK": 2.23, "r²SCAN": 1.98}, {"member": "5.0 Å into the amorphous Si₃N₄ from interface 2, Si₃N₄ under SiO₂ (at N58, which was bonded to three Si)", "note": "A cell of twice the area moves HSE06's energy of charge −2 by +0.16 eV and −3 by +0.23 eV, so the values aren't converged to better than that.", "HSE06": 1.48, "HISS": 1.98, "TASK": 0.94, "r²SCAN": 0.78}], "agreement": {"margin": 0.05, "HISS against HSE06": {"on_each_member's_sign": {"agree": 2, "disagree": 0}, "on_each_pair's_order": {"agree": 1, "disagree": 0}, "mean_difference": 0.51, "mean_absolute_difference_as_percent_of_the_mean_size": 24.8, "mean_absolute_difference_in_changes_between_members_as_percent_of_their_mean_size": 1.7}, "TASK against HSE06": {"on_each_member's_sign": {"agree": 2, "disagree": 0}, "on_each_pair's_order": {"agree": 1, "disagree": 0}, "mean_difference": -0.475, "mean_absolute_difference_as_percent_of_the_mean_size": 23.1, "mean_absolute_difference_in_changes_between_members_as_percent_of_their_mean_size": 11.2}, "r²SCAN against HSE06": {"on_each_member's_sign": {"agree": 2, "disagree": 0}, "on_each_pair's_order": {"agree": 1, "disagree": 0}, "mean_difference": -0.68, "mean_absolute_difference_as_percent_of_the_mean_size": 33.0, "mean_absolute_difference_in_changes_between_members_as_percent_of_their_mean_size": 3.4}}}, {"quantity": "the level 0/−1, in eV over the valence edge of amorphous Si₃N₄", "methods_and_checks": ["Plane-wave PAW DFT, with waves that fade out about a cutoff of 510 eV and end at 561, the one k-point (¼, ¼, ¼) and 0.01 eV of Gaussian smearing. The meta-GGA r²SCAN and the screened hybrid HSE06 each relaxed all the atoms, at a fixed lattice. Each cell is a periodic stack of 200 to 350 atoms or so, and a charge's images are corrected for in a model of layered dielectrics. Each charge has the lowest form that a search found near that site with the charge kept at the defect. Where a level lies outside the stack's gap, one of its charges is only metastable, and may lie several eV over a form that gives its carrier to the bands. A layer's band edges are calculated apart, in the same functional on a k-mesh, and lined up by the potential at its inner atoms. They are the bulk material's, and lack a thin layer's confinement, though a monolayer's are those of the lone sheet. A crystal's have r²SCAN's shift from spin–orbit coupling, which nothing else has, and a glass's lie in the tails of its bands. Against 10 measured levels of dangling bonds at Si and SiC under SiO₂, HSE06 was 0.58 eV off on average (28% of the gap). That failed our check, as it did no better between like cases than predicting no change. On Si its +1/0 levels were on average 0.31 eV too low (28%), and its 0/−1 levels 0.13 eV too high (12%). On SiC those of a C adatom over a second-layer C, which may not be the measured centre, were 2.01 eV too high (62%). Against 46 measured levels of main-group defects in bulk crystals, placed in the middle of such stacks' channels, HSE06 gave a value for 43, and was 0.13 eV off on average (7% of the gap). That missed our marks, but beat predicting no change between like cases. Against 24 measured levels of transition metals placed likewise, HSE06 was 0.18 eV off on average (13% of the gap). That passed our check. Against 9 measured levels in insulators, which are less surely assigned, HSE06 gave a value for 7, and was 0.54 eV off on average (8% of the insulator's calculated gap), mostly too low. That missed our marks, but beat predicting no change between like cases. Against 36 measured valence offsets at insulators, HSE06 was 0.73 eV off on average (36% of their size), mostly too low. That missed our marks, but beat predicting no change between like cases. HSE06's isotropic hyperfine couplings were a median of 22% from 9 measured ones. That missed our marks, but beat predicting no change between like cases."], "members": [{"member": "0.3 Å into the amorphous Si₃N₄ from interface 2, Si₃N₄ under SiO₂ (at N20, which was bonded to three Si)", "note": "In HSE06 these two charges are never the lowest together.", "HSE06": 2.1, "HISS": 2.57, "TASK": 1.63, "r²SCAN": 1.49}, {"member": "1.1 Å into the amorphous Si₃N₄ from interface 2, Si₃N₄ under SiO₂ (at N46, which was bonded to three Si)", "note": "In HSE06's charge +1, 0 and −1 a neighbouring O has moved into the vacant site and left its own, which makes another defect.", "HSE06": 2.68, "HISS": 3.32, "TASK": 2.34, "r²SCAN": 2.13}, {"member": "2.4 Å into the amorphous Si₃N₄ from interface 2, Si₃N₄ under SiO₂ (at N51, which was bonded to three Si)", "note": "In charge 0 and −1 the atoms ended in different forms in HSE06 and r²SCAN, so part of their difference is one of structure.", "HSE06": 2.71, "HISS": 3.28, "TASK": 2.39, "r²SCAN": 2.12}, {"member": "3.6 Å into the amorphous Si₃N₄ from interface 2, Si₃N₄ under SiO₂ (at N14, which was bonded to three Si)", "note": "In a cell of twice the area, charge +1 relaxed to other bonds, which is part of its change there.", "HSE06": 2.92, "HISS": 3.59, "TASK": 2.67, "r²SCAN": 2.31}, {"member": "5.0 Å into the amorphous Si₃N₄ from interface 2, Si₃N₄ under SiO₂ (at N58, which was bonded to three Si)", "note": "In HSE06 these two charges are never the lowest together. A cell of twice the area moves HSE06's energy of charge −2 by +0.16 eV and −3 by +0.23 eV, so the values aren't converged to better than that.", "HSE06": 0.95, "HISS": 1.44, "TASK": 0.33, "r²SCAN": 0.31}, {"member": "6.2 Å into the amorphous Si₃N₄ from interface 2, Si₃N₄ under SiO₂ (at N40, which was bonded to three Si)", "note": "In r²SCAN charge +1 lies 0.36 eV lower, by its relaxation alone, once the defect has moved to a site nearby, which isn't counted here. In HSE06's charge +3 the stack has rebonded well beyond the defect, and an atom over 5 Å away has moved by over 1 Å. Its energy and levels include that rearrangement. A cell of twice the area moves HSE06's energy of charge +3 by +0.17 eV and −4 by +0.26 eV, so the values aren't converged to better than that.", "HSE06": 2.74, "HISS": 3.39, "TASK": 2.6, "r²SCAN": 2.19}], "agreement": {"margin": 0.05, "HISS against HSE06": {"on_each_member's_sign": {"agree": 6, "disagree": 0}, "on_each_pair's_order": {"agree": 13, "disagree": 0, "too_close_to_tell": 2}, "mean_difference": 0.582, "mean_absolute_difference_as_percent_of_the_mean_size": 24.8, "mean_absolute_difference_in_changes_between_members_as_percent_of_their_mean_size": 13.1}, "TASK against HSE06": {"on_each_member's_sign": {"agree": 6, "disagree": 0}, "on_each_pair's_order": {"agree": 13, "disagree": 0, "too_close_to_tell": 2}, "mean_difference": -0.357, "mean_absolute_difference_as_percent_of_the_mean_size": 15.2, "mean_absolute_difference_in_changes_between_members_as_percent_of_their_mean_size": 26.1}, "r²SCAN against HSE06": {"on_each_member's_sign": {"agree": 6, "disagree": 0}, "on_each_pair's_order": {"agree": 13, "disagree": 0, "too_close_to_tell": 2}, "mean_difference": -0.592, "mean_absolute_difference_as_percent_of_the_mean_size": 25.2, "mean_absolute_difference_in_changes_between_members_as_percent_of_their_mean_size": 5.5}}}, {"quantity": "the formation energy of charge +1, in eV, with atoms exchanged with their elements and the Fermi level at the valence edge of amorphous Si₃N₄", "methods_and_checks": ["Plane-wave PAW DFT, with waves that fade out about a cutoff of 510 eV and end at 561, the one k-point (¼, ¼, ¼) and 0.01 eV of Gaussian smearing. The meta-GGA r²SCAN and the screened hybrid HSE06 each relaxed all the atoms, at a fixed lattice. Each cell is a periodic stack of 200 to 350 atoms or so, and a charge's images are corrected for in a model of layered dielectrics. Each charge has the lowest form that a search found near that site with the charge kept at the defect. Where a level lies outside the stack's gap, one of its charges is only metastable, and may lie several eV over a form that gives its carrier to the bands. A layer's band edges are calculated apart, in the same functional on a k-mesh, and lined up by the potential at its inner atoms. They are the bulk material's, and lack a thin layer's confinement, though a monolayer's are those of the lone sheet. A crystal's have r²SCAN's shift from spin–orbit coupling, which nothing else has, and a glass's lie in the tails of its bands. Against 10 measured levels of dangling bonds at Si and SiC under SiO₂, HSE06 was 0.58 eV off on average (28% of the gap). That failed our check, as it did no better between like cases than predicting no change. On Si its +1/0 levels were on average 0.31 eV too low (28%), and its 0/−1 levels 0.13 eV too high (12%). On SiC those of a C adatom over a second-layer C, which may not be the measured centre, were 2.01 eV too high (62%). Against 46 measured levels of main-group defects in bulk crystals, placed in the middle of such stacks' channels, HSE06 gave a value for 43, and was 0.13 eV off on average (7% of the gap). That missed our marks, but beat predicting no change between like cases. Against 24 measured levels of transition metals placed likewise, HSE06 was 0.18 eV off on average (13% of the gap). That passed our check. Against 9 measured levels in insulators, which are less surely assigned, HSE06 gave a value for 7, and was 0.54 eV off on average (8% of the insulator's calculated gap), mostly too low. That missed our marks, but beat predicting no change between like cases. Against 36 measured valence offsets at insulators, HSE06 was 0.73 eV off on average (36% of their size), mostly too low. That missed our marks, but beat predicting no change between like cases. HSE06's isotropic hyperfine couplings were a median of 22% from 9 measured ones. That missed our marks, but beat predicting no change between like cases."], "members": [{"member": "0.3 Å into the amorphous Si₃N₄ from interface 2, Si₃N₄ under SiO₂ (at N20, which was bonded to three Si)", "HSE06": 0.84, "HISS": 0.7, "r²SCAN": 1.64}, {"member": "1.1 Å into the amorphous Si₃N₄ from interface 2, Si₃N₄ under SiO₂ (at N46, which was bonded to three Si)", "note": "In HSE06's charge +1, 0 and −1 a neighbouring O has moved into the vacant site and left its own, which makes another defect.", "HSE06": 0.83, "HISS": 0.67, "r²SCAN": 1.64}, {"member": "2.4 Å into the amorphous Si₃N₄ from interface 2, Si₃N₄ under SiO₂ (at N51, which was bonded to three Si)", "note": "In charge 0 and −1 the atoms ended in different forms in HSE06 and r²SCAN, so part of their difference is one of structure.", "HSE06": 2.78, "HISS": 2.73, "r²SCAN": 3.52}, {"member": "3.6 Å into the amorphous Si₃N₄ from interface 2, Si₃N₄ under SiO₂ (at N14, which was bonded to three Si)", "note": "In a cell of twice the area, charge +1 relaxed to other bonds, which is part of its change there.", "HSE06": 2.26, "HISS": 2.45, "r²SCAN": 2.98}, {"member": "5.0 Å into the amorphous Si₃N₄ from interface 2, Si₃N₄ under SiO₂ (at N58, which was bonded to three Si)", "note": "A cell of twice the area moves HSE06's energy of charge −2 by +0.16 eV and −3 by +0.23 eV, so the values aren't converged to better than that.", "HSE06": 1.41, "HISS": 1.3, "r²SCAN": 2.27}, {"member": "6.2 Å into the amorphous Si₃N₄ from interface 2, Si₃N₄ under SiO₂ (at N40, which was bonded to three Si)", "note": "In r²SCAN charge +1 lies 0.36 eV lower, by its relaxation alone, once the defect has moved to a site nearby, which isn't counted here. In HSE06's charge +3 the stack has rebonded well beyond the defect, and an atom over 5 Å away has moved by over 1 Å. Its energy and levels include that rearrangement. A cell of twice the area moves HSE06's energy of charge +3 by +0.17 eV and −4 by +0.26 eV, so the values aren't converged to better than that.", "HSE06": 2.2, "HISS": 2.14, "r²SCAN": 2.95}], "agreement": {"margin": 0.05, "all methods": {"on_each_member's_sign": {"agree": 6, "disagree": 0}, "on_each_pair's_order": {"agree": 13, "disagree": 0, "too_close_to_tell": 2}}, "HISS against HSE06": {"on_each_member's_sign": {"agree": 6, "disagree": 0}, "on_each_pair's_order": {"agree": 14, "disagree": 0, "too_close_to_tell": 1}, "mean_difference": -0.055, "mean_absolute_difference_as_percent_of_the_mean_size": 6.9, "mean_absolute_difference_in_changes_between_members_as_percent_of_their_mean_size": 14.0}, "r²SCAN against HSE06": {"on_each_member's_sign": {"agree": 6, "disagree": 0}, "on_each_pair's_order": {"agree": 13, "disagree": 0, "too_close_to_tell": 2}, "mean_difference": 0.78, "mean_absolute_difference_as_percent_of_the_mean_size": 45.3, "mean_absolute_difference_in_changes_between_members_as_percent_of_their_mean_size": 6.5}}}, {"quantity": "the formation energy of charge 0, in eV, with atoms exchanged with their elements", "methods_and_checks": ["Plane-wave PAW DFT, with waves that fade out about a cutoff of 510 eV and end at 561, the one k-point (¼, ¼, ¼) and 0.01 eV of Gaussian smearing. The meta-GGA r²SCAN and the screened hybrid HSE06 each relaxed all the atoms, at a fixed lattice. Each cell is a periodic stack of 200 to 350 atoms or so, and a charge's images are corrected for in a model of layered dielectrics. Each charge has the lowest form that a search found near that site with the charge kept at the defect. Where a level lies outside the stack's gap, one of its charges is only metastable, and may lie several eV over a form that gives its carrier to the bands. A layer's band edges are calculated apart, in the same functional on a k-mesh, and lined up by the potential at its inner atoms. They are the bulk material's, and lack a thin layer's confinement, though a monolayer's are those of the lone sheet. A crystal's have r²SCAN's shift from spin–orbit coupling, which nothing else has, and a glass's lie in the tails of its bands. Against 10 measured levels of dangling bonds at Si and SiC under SiO₂, HSE06 was 0.58 eV off on average (28% of the gap). That failed our check, as it did no better between like cases than predicting no change. On Si its +1/0 levels were on average 0.31 eV too low (28%), and its 0/−1 levels 0.13 eV too high (12%). On SiC those of a C adatom over a second-layer C, which may not be the measured centre, were 2.01 eV too high (62%). Against 46 measured levels of main-group defects in bulk crystals, placed in the middle of such stacks' channels, HSE06 gave a value for 43, and was 0.13 eV off on average (7% of the gap). That missed our marks, but beat predicting no change between like cases. Against 24 measured levels of transition metals placed likewise, HSE06 was 0.18 eV off on average (13% of the gap). That passed our check. Against 9 measured levels in insulators, which are less surely assigned, HSE06 gave a value for 7, and was 0.54 eV off on average (8% of the insulator's calculated gap), mostly too low. That missed our marks, but beat predicting no change between like cases. Against 36 measured valence offsets at insulators, HSE06 was 0.73 eV off on average (36% of their size), mostly too low. That missed our marks, but beat predicting no change between like cases. HSE06's isotropic hyperfine couplings were a median of 22% from 9 measured ones. That missed our marks, but beat predicting no change between like cases."], "members": [{"member": "0.3 Å into the amorphous Si₃N₄ from interface 2, Si₃N₄ under SiO₂ (at N20, which was bonded to three Si)", "HSE06": 4.02, "HISS": 4.44, "r²SCAN": 4.11}, {"member": "1.1 Å into the amorphous Si₃N₄ from interface 2, Si₃N₄ under SiO₂ (at N46, which was bonded to three Si)", "note": "In HSE06's charge +1, 0 and −1 a neighbouring O has moved into the vacant site and left its own, which makes another defect.", "HSE06": 3.12, "HISS": 3.46, "r²SCAN": 3.26}, {"member": "2.4 Å into the amorphous Si₃N₄ from interface 2, Si₃N₄ under SiO₂ (at N51, which was bonded to three Si)", "note": "In charge 0 and −1 the atoms ended in different forms in HSE06 and r²SCAN, so part of their difference is one of structure.", "HSE06": 5.09, "HISS": 5.67, "r²SCAN": 5.15}, {"member": "3.6 Å into the amorphous Si₃N₄ from interface 2, Si₃N₄ under SiO₂ (at N14, which was bonded to three Si)", "note": "In a cell of twice the area, charge +1 relaxed to other bonds, which is part of its change there.", "HSE06": 3.88, "HISS": 4.4, "r²SCAN": 3.93}, {"member": "5.0 Å into the amorphous Si₃N₄ from interface 2, Si₃N₄ under SiO₂ (at N58, which was bonded to three Si)", "note": "A cell of twice the area moves HSE06's energy of charge −2 by +0.16 eV and −3 by +0.23 eV, so the values aren't converged to better than that.", "HSE06": 3.43, "HISS": 3.82, "r²SCAN": 3.52}, {"member": "6.2 Å into the amorphous Si₃N₄ from interface 2, Si₃N₄ under SiO₂ (at N40, which was bonded to three Si)", "note": "In r²SCAN charge +1 lies 0.36 eV lower, by its relaxation alone, once the defect has moved to a site nearby, which isn't counted here. In HSE06's charge +3 the stack has rebonded well beyond the defect, and an atom over 5 Å away has moved by over 1 Å. Its energy and levels include that rearrangement. A cell of twice the area moves HSE06's energy of charge +3 by +0.17 eV and −4 by +0.26 eV, so the values aren't converged to better than that.", "HSE06": 3.96, "HISS": 4.31, "r²SCAN": 3.99}], "agreement": {"margin": 0.05, "all methods": {"on_each_member's_sign": {"agree": 6, "disagree": 0}, "on_each_pair's_order": {"agree": 13, "disagree": 1, "too_close_to_tell": 1}}, "HISS against HSE06": {"on_each_member's_sign": {"agree": 6, "disagree": 0}, "on_each_pair's_order": {"agree": 13, "disagree": 1, "too_close_to_tell": 1}, "mean_difference": 0.433, "mean_absolute_difference_as_percent_of_the_mean_size": 11.1, "mean_absolute_difference_in_changes_between_members_as_percent_of_their_mean_size": 14.9}, "r²SCAN against HSE06": {"on_each_member's_sign": {"agree": 6, "disagree": 0}, "on_each_pair's_order": {"agree": 15, "disagree": 0}, "mean_difference": 0.0767, "mean_absolute_difference_as_percent_of_the_mean_size": 2.0, "mean_absolute_difference_in_changes_between_members_as_percent_of_their_mean_size": 6.0}}}, {"quantity": "the formation energy of charge −1, in eV, with atoms exchanged with their elements and the Fermi level at the valence edge of amorphous Si₃N₄", "methods_and_checks": ["Plane-wave PAW DFT, with waves that fade out about a cutoff of 510 eV and end at 561, the one k-point (¼, ¼, ¼) and 0.01 eV of Gaussian smearing. The meta-GGA r²SCAN and the screened hybrid HSE06 each relaxed all the atoms, at a fixed lattice. Each cell is a periodic stack of 200 to 350 atoms or so, and a charge's images are corrected for in a model of layered dielectrics. Each charge has the lowest form that a search found near that site with the charge kept at the defect. Where a level lies outside the stack's gap, one of its charges is only metastable, and may lie several eV over a form that gives its carrier to the bands. A layer's band edges are calculated apart, in the same functional on a k-mesh, and lined up by the potential at its inner atoms. They are the bulk material's, and lack a thin layer's confinement, though a monolayer's are those of the lone sheet. A crystal's have r²SCAN's shift from spin–orbit coupling, which nothing else has, and a glass's lie in the tails of its bands. Against 10 measured levels of dangling bonds at Si and SiC under SiO₂, HSE06 was 0.58 eV off on average (28% of the gap). That failed our check, as it did no better between like cases than predicting no change. On Si its +1/0 levels were on average 0.31 eV too low (28%), and its 0/−1 levels 0.13 eV too high (12%). On SiC those of a C adatom over a second-layer C, which may not be the measured centre, were 2.01 eV too high (62%). Against 46 measured levels of main-group defects in bulk crystals, placed in the middle of such stacks' channels, HSE06 gave a value for 43, and was 0.13 eV off on average (7% of the gap). That missed our marks, but beat predicting no change between like cases. Against 24 measured levels of transition metals placed likewise, HSE06 was 0.18 eV off on average (13% of the gap). That passed our check. Against 9 measured levels in insulators, which are less surely assigned, HSE06 gave a value for 7, and was 0.54 eV off on average (8% of the insulator's calculated gap), mostly too low. That missed our marks, but beat predicting no change between like cases. Against 36 measured valence offsets at insulators, HSE06 was 0.73 eV off on average (36% of their size), mostly too low. That missed our marks, but beat predicting no change between like cases. HSE06's isotropic hyperfine couplings were a median of 22% from 9 measured ones. That missed our marks, but beat predicting no change between like cases."], "members": [{"member": "0.3 Å into the amorphous Si₃N₄ from interface 2, Si₃N₄ under SiO₂ (at N20, which was bonded to three Si)", "HSE06": 6.12, "HISS": 7.01, "r²SCAN": 5.6}, {"member": "1.1 Å into the amorphous Si₃N₄ from interface 2, Si₃N₄ under SiO₂ (at N46, which was bonded to three Si)", "note": "In HSE06's charge +1, 0 and −1 a neighbouring O has moved into the vacant site and left its own, which makes another defect.", "HSE06": 5.8, "HISS": 6.78, "r²SCAN": 5.4}, {"member": "2.4 Å into the amorphous Si₃N₄ from interface 2, Si₃N₄ under SiO₂ (at N51, which was bonded to three Si)", "note": "In charge 0 and −1 the atoms ended in different forms in HSE06 and r²SCAN, so part of their difference is one of structure.", "HSE06": 7.8, "HISS": 8.94, "r²SCAN": 7.27}, {"member": "3.6 Å into the amorphous Si₃N₄ from interface 2, Si₃N₄ under SiO₂ (at N14, which was bonded to three Si)", "note": "In a cell of twice the area, charge +1 relaxed to other bonds, which is part of its change there.", "HSE06": 6.8, "HISS": 7.99, "r²SCAN": 6.24}, {"member": "5.0 Å into the amorphous Si₃N₄ from interface 2, Si₃N₄ under SiO₂ (at N58, which was bonded to three Si)", "note": "A cell of twice the area moves HSE06's energy of charge −2 by +0.16 eV and −3 by +0.23 eV, so the values aren't converged to better than that.", "HSE06": 4.38, "HISS": 5.26, "r²SCAN": 3.83}, {"member": "6.2 Å into the amorphous Si₃N₄ from interface 2, Si₃N₄ under SiO₂ (at N40, which was bonded to three Si)", "note": "In r²SCAN charge +1 lies 0.36 eV lower, by its relaxation alone, once the defect has moved to a site nearby, which isn't counted here. In HSE06's charge +3 the stack has rebonded well beyond the defect, and an atom over 5 Å away has moved by over 1 Å. Its energy and levels include that rearrangement. A cell of twice the area moves HSE06's energy of charge +3 by +0.17 eV and −4 by +0.26 eV, so the values aren't converged to better than that.", "HSE06": 6.7, "HISS": 7.7, "r²SCAN": 6.18}], "agreement": {"margin": 0.05, "all methods": {"on_each_member's_sign": {"agree": 6, "disagree": 0}, "on_each_pair's_order": {"agree": 15, "disagree": 0}}, "HISS against HSE06": {"on_each_member's_sign": {"agree": 6, "disagree": 0}, "on_each_pair's_order": {"agree": 15, "disagree": 0}, "mean_difference": 1.01, "mean_absolute_difference_as_percent_of_the_mean_size": 16.2, "mean_absolute_difference_in_changes_between_members_as_percent_of_their_mean_size": 11.2}, "r²SCAN against HSE06": {"on_each_member's_sign": {"agree": 6, "disagree": 0}, "on_each_pair's_order": {"agree": 15, "disagree": 0}, "mean_difference": -0.513, "mean_absolute_difference_as_percent_of_the_mean_size": 8.2, "mean_absolute_difference_in_changes_between_members_as_percent_of_their_mean_size": 4.4}}}, {"quantity": "the level −1/−2, in eV over the valence edge of amorphous Si₃N₄", "methods_and_checks": ["Plane-wave PAW DFT, with waves that fade out about a cutoff of 510 eV and end at 561, the one k-point (¼, ¼, ¼) and 0.01 eV of Gaussian smearing. The meta-GGA r²SCAN and the screened hybrid HSE06 each relaxed all the atoms, at a fixed lattice. Each cell is a periodic stack of 200 to 350 atoms or so, and a charge's images are corrected for in a model of layered dielectrics. Each charge has the lowest form that a search found near that site with the charge kept at the defect. Where a level lies outside the stack's gap, one of its charges is only metastable, and may lie several eV over a form that gives its carrier to the bands. A layer's band edges are calculated apart, in the same functional on a k-mesh, and lined up by the potential at its inner atoms. They are the bulk material's, and lack a thin layer's confinement, though a monolayer's are those of the lone sheet. A crystal's have r²SCAN's shift from spin–orbit coupling, which nothing else has, and a glass's lie in the tails of its bands. Against 10 measured levels of dangling bonds at Si and SiC under SiO₂, HSE06 was 0.58 eV off on average (28% of the gap). That failed our check, as it did no better between like cases than predicting no change. On Si its +1/0 levels were on average 0.31 eV too low (28%), and its 0/−1 levels 0.13 eV too high (12%). On SiC those of a C adatom over a second-layer C, which may not be the measured centre, were 2.01 eV too high (62%). Against 46 measured levels of main-group defects in bulk crystals, placed in the middle of such stacks' channels, HSE06 gave a value for 43, and was 0.13 eV off on average (7% of the gap). That missed our marks, but beat predicting no change between like cases. Against 24 measured levels of transition metals placed likewise, HSE06 was 0.18 eV off on average (13% of the gap). That passed our check. Against 9 measured levels in insulators, which are less surely assigned, HSE06 gave a value for 7, and was 0.54 eV off on average (8% of the insulator's calculated gap), mostly too low. That missed our marks, but beat predicting no change between like cases. Against 36 measured valence offsets at insulators, HSE06 was 0.73 eV off on average (36% of their size), mostly too low. That missed our marks, but beat predicting no change between like cases. HSE06's isotropic hyperfine couplings were a median of 22% from 9 measured ones. That missed our marks, but beat predicting no change between like cases."], "members": [{"member": "3.6 Å into the amorphous Si₃N₄ from interface 2, Si₃N₄ under SiO₂ (at N14, which was bonded to three Si)", "note": "In a cell of twice the area, charge +1 relaxed to other bonds, which is part of its change there.", "HSE06": 3.79, "HISS": 4.4, "TASK": 3.54}, {"member": "5.0 Å into the amorphous Si₃N₄ from interface 2, Si₃N₄ under SiO₂ (at N58, which was bonded to three Si)", "note": "A cell of twice the area moves HSE06's energy of charge −2 by +0.16 eV and −3 by +0.23 eV, so the values aren't converged to better than that.", "HSE06": 4.23, "HISS": 4.93, "TASK": 3.85}], "agreement": {"margin": 0.05, "HISS against HSE06": {"on_each_member's_sign": {"agree": 2, "disagree": 0}, "on_each_pair's_order": {"agree": 1, "disagree": 0}, "mean_difference": 0.655, "mean_absolute_difference_as_percent_of_the_mean_size": 16.3, "mean_absolute_difference_in_changes_between_members_as_percent_of_their_mean_size": 20.5}, "TASK against HSE06": {"on_each_member's_sign": {"agree": 2, "disagree": 0}, "on_each_pair's_order": {"agree": 1, "disagree": 0}, "mean_difference": -0.315, "mean_absolute_difference_as_percent_of_the_mean_size": 7.9, "mean_absolute_difference_in_changes_between_members_as_percent_of_their_mean_size": 29.5}}}, {"quantity": "the formation energy of charge −2, in eV, with atoms exchanged with their elements and the Fermi level at the valence edge of amorphous Si₃N₄", "methods_and_checks": ["Plane-wave PAW DFT, with waves that fade out about a cutoff of 510 eV and end at 561, the one k-point (¼, ¼, ¼) and 0.01 eV of Gaussian smearing. The meta-GGA r²SCAN and the screened hybrid HSE06 each relaxed all the atoms, at a fixed lattice. Each cell is a periodic stack of 200 to 350 atoms or so, and a charge's images are corrected for in a model of layered dielectrics. Each charge has the lowest form that a search found near that site with the charge kept at the defect. Where a level lies outside the stack's gap, one of its charges is only metastable, and may lie several eV over a form that gives its carrier to the bands. A layer's band edges are calculated apart, in the same functional on a k-mesh, and lined up by the potential at its inner atoms. They are the bulk material's, and lack a thin layer's confinement, though a monolayer's are those of the lone sheet. A crystal's have r²SCAN's shift from spin–orbit coupling, which nothing else has, and a glass's lie in the tails of its bands. Against 10 measured levels of dangling bonds at Si and SiC under SiO₂, HSE06 was 0.58 eV off on average (28% of the gap). That failed our check, as it did no better between like cases than predicting no change. On Si its +1/0 levels were on average 0.31 eV too low (28%), and its 0/−1 levels 0.13 eV too high (12%). On SiC those of a C adatom over a second-layer C, which may not be the measured centre, were 2.01 eV too high (62%). Against 46 measured levels of main-group defects in bulk crystals, placed in the middle of such stacks' channels, HSE06 gave a value for 43, and was 0.13 eV off on average (7% of the gap). That missed our marks, but beat predicting no change between like cases. Against 24 measured levels of transition metals placed likewise, HSE06 was 0.18 eV off on average (13% of the gap). That passed our check. Against 9 measured levels in insulators, which are less surely assigned, HSE06 gave a value for 7, and was 0.54 eV off on average (8% of the insulator's calculated gap), mostly too low. That missed our marks, but beat predicting no change between like cases. Against 36 measured valence offsets at insulators, HSE06 was 0.73 eV off on average (36% of their size), mostly too low. That missed our marks, but beat predicting no change between like cases. HSE06's isotropic hyperfine couplings were a median of 22% from 9 measured ones. That missed our marks, but beat predicting no change between like cases."], "members": [{"member": "3.6 Å into the amorphous Si₃N₄ from interface 2, Si₃N₄ under SiO₂ (at N14, which was bonded to three Si)", "note": "In a cell of twice the area, charge +1 relaxed to other bonds, which is part of its change there.", "HSE06": 10.58, "HISS": 12.39}, {"member": "5.0 Å into the amorphous Si₃N₄ from interface 2, Si₃N₄ under SiO₂ (at N58, which was bonded to three Si)", "note": "A cell of twice the area moves HSE06's energy of charge −2 by +0.16 eV and −3 by +0.23 eV, so the values aren't converged to better than that.", "HSE06": 8.6, "HISS": 10.19}], "agreement": {"margin": 0.05, "HISS against HSE06": {"on_each_member's_sign": {"agree": 2, "disagree": 0}, "on_each_pair's_order": {"agree": 1, "disagree": 0}, "mean_difference": 1.7, "mean_absolute_difference_as_percent_of_the_mean_size": 17.7, "mean_absolute_difference_in_changes_between_members_as_percent_of_their_mean_size": 11.1}}}]}